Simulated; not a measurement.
{"formula": "BaZnF4", "space_group": "Cmc2_1", "property": "Seebeck coefficient against doping and temperature", "of": {"carriers": "holes"}, "method": {"name": "Boltzmann equation at a constant relaxation time, on HSE06's bands with spin–orbit coupling, as our own script fitted them to its levels and r²SCAN's", "program": "The DFT code and BoltzTraP2 26.3.1"}, "notes": ["BoltzTraP2 interpolated the bands from 212 k-points that symmetry leaves distinct, and misses further points near the edges by about 1 meV.", "Each mass is that of one parabolic band with as many holes and the same conductivity or Seebeck coefficient.", "While one sign of carrier conducts, the coefficient depends on how the relaxation time changes with energy, and not on its length. The second set of values has scattering in proportion to the density of states, which in doped crystals missed measurements by more, nearly always falling short, and sometimes had the wrong sign.", "Doping only moves the Fermi level in the static crystal's bands, which is crude at 10²¹ per cm³. Phonon drag and polarons are left out, and whether the crystal can be so doped or so heated isn't calculated.", "The remaining notes are on the crystal's structure and ground state.", "The gap of a halide in r²SCAN is typically 25 to 35% too narrow, by our tests."], "caution": "Some of these results are doubtful; see the notes after them.", "structure": {"cell": {"a": 4.212, "b": 14.497, "c": 5.823}, "sites": [["Ba", "4a", 0, 0.1463, 0], ["Zn", "4a", 0, 0.4122, 0.0375], ["F", "4a", 0, 0.0777, 0.5483], ["F", "4a", 0, 0.3012, 0.2394], ["F", "4a", 0, 0.3312, 0.767], ["F", "4a", 0, 0.4718, 0.3615]], "relaxed_in": "r²SCAN", "starting_structure": "a measured one from the Crystallography Open Database"}, "values": {"net_doping_per_cm3": [1e+18, 1e+19, 1e+20, 1e+21], "seebeck_coefficient_microvolt_per_K": {"300 K": [812, 614, 415, 216], "600 K": [848, 650, 451, 251], "900 K": [864, 666, 467, 266]}, "seebeck_coefficient_with_scattering_by_density_of_states_microvolt_per_K": {"300 K": [834, 636, 438, 244], "600 K": [892, 694, 495, 295], "900 K": [907, 709, 510, 309]}, "seebeck_coefficient_by_axis_microvolt_per_K": {"a": {"300 K": [816, 617, 419, 219], "600 K": [851, 652, 454, 253], "900 K": [866, 668, 469, 268]}, "b": {"300 K": [780, 582, 383, 180], "600 K": [801, 602, 403, 199], "900 K": [810, 612, 413, 210]}, "c": {"300 K": [810, 612, 413, 215], "600 K": [851, 653, 454, 254], "900 K": [867, 669, 470, 269]}}, "conductivity_over_relaxation_time_1e18_per_ohm_m_s": {"300 K": [0.0074, 0.074, 0.74, 7.2], "600 K": [0.0067, 0.067, 0.67, 6.6], "900 K": [0.0063, 0.063, 0.63, 6.2]}, "conductivity_over_relaxation_time_by_axis_1e18_per_ohm_m_s": {"a": {"300 K": [0.015, 0.15, 1.5, 15], "600 K": [0.014, 0.14, 1.4, 14], "900 K": [0.013, 0.13, 1.3, 13]}, "b": {"300 K": [0.0014, 0.014, 0.14, 1.3], "600 K": [0.00092, 0.0092, 0.091, 0.85], "900 K": [0.00068, 0.0068, 0.067, 0.62]}, "c": {"300 K": [0.0058, 0.058, 0.57, 5.6], "600 K": [0.0053, 0.053, 0.53, 5.2], "900 K": [0.005, 0.05, 0.5, 4.9]}}, "fermi_level_below_the_valence_band_top_eV": {"300 K": [-0.19, -0.13, -0.07, -0.01], "600 K": [-0.42, -0.3, -0.18, -0.06], "900 K": [-0.66, -0.48, -0.3, -0.11]}, "conductivity_mass_in_electron_masses": {"300 K": [3.8, 3.8, 3.8, 3.9], "600 K": [4.2, 4.2, 4.2, 4.2], "900 K": [4.5, 4.5, 4.5, 4.5]}, "seebeck_mass_in_electron_masses": {"300 K": [12, 12, 12, 11], "600 K": [7.8, 7.8, 7.8, 7.4], "900 K": [5.9, 5.9, 5.9, 5.6]}, "highest_power_factor_over_relaxation_time_1e10_W_per_m_K2_s": {"300 K": 34, "600 K": 42, "900 K": 44}, "doping_at_that_power_factor_per_cm3": {"300 K": 1e+21, "600 K": 1e+21, "900 K": 1e+21}, "seebeck_coefficient_at_that_power_factor_microvolt_per_K": {"300 K": 216, "600 K": 251, "900 K": 266}, "gap_of_these_bands_eV": 7.13}, "ground_state": {"method": "r²SCAN", "program": "dft", "energy_above_hull_meV_per_atom": 2, "magnetic_order": "none"}, "notes_on_the_results": {"notes": ["The bands are r²SCAN's, corrected by a fit to HSE06's own levels at 42 k-points. Near the edges the fit misses a point that is left out of it by about 4 meV, on average.", "The bands have a gap of 7.13 eV, against a gap of 5.43 eV in r²SCAN with spin–orbit coupling.", "Within 0.3 eV of their top, the valence bands have maxima at Γ (one valley, with one spin), at a point near k = (0.5, 0.19, 0.3) (2 valleys, with one spin), at the zone-boundary point k = (0.5, 0.5, 0) (one valley, 0.02 eV lower) and at the zone-boundary point k = (0.5, 0.5, 0.5) (one valley, 0.02 eV lower). Here k is in the reciprocal axes of the conventional cell. Valleys with a barrier of under 15 meV between them count as one. Where the coupling parts the spins, a valley that is named for a point may lie beside it.", "The values without an axis are for grains of all orientations side by side. It can conduct under 5% as well along b as it does at best, so the coefficient there is of little use.", "The highest power factor is sought among the dopings of 10¹⁷ to 10²¹ per cm³ that give the coefficient the carriers' own sign, and leave the Fermi level within 0.5 eV of the gap. At 300, 600 and 900 K it is still rising at one of those limits."], "on_the_method": {"known_error": "In our only tests with gaps over 1 eV in r²SCAN, on three oxides and TiCoSb, whose gaps reach 2.2 eV, it fell short of all 14 measured coefficients, typically by a third."}}, "run_times": {"this_property": ["r²SCAN+SOC single point with band energies, 6 runs (12 atoms, 48 k-points): from 12 s (bands at 12 k-points) to 35 s (bands at 82 k-points) on 16 vCPUs (AMD EPYC), summing to 2.2 min.", "Gaussian-process model of a hybrid's correction to the bands, 3 runs: 2 s each on 4 vCPUs (AMD EPYC), summing to 6 s.", "HSE06+SOC single point with band energies, 2 runs (12 atoms, 36 k-points, light settings): 3.0 min (bands at 12 k-points) and 3.9 min (bands at 18 k-points) on 16 vCPUs (AMD EPYC).", "BoltzTraP2, band interpolation and Boltzmann transport (12 atoms, 14 bands, 212 irreducible k-points): 7 s on 4 vCPUs (AMD EPYC).", "BoltzTraP2, band interpolation and search for valleys (12 atoms, 14 bands, 212 irreducible k-points): 4 s on 4 vCPUs (AMD EPYC).", "Together these used 2.4 vCPU-hours."]}}